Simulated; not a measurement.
{"fragment": "H", "formula": "H", "covered_by": "I*, 8 in the cell, or 7.2 a nm²", "face": "CoSi₂(111)", "about": "Part of a network of reactions for the thermal atomic layer deposition of CoSi2 on itself. The slab was cut from the crystal at rev-vdW-DF2's lattice (a = 5.349 Å), and is 10.7 Å thick, with its lowest 50% of atoms held and Si outermost. In rev-vdW-DF2 it had the lowest surface energy of 18 endings of 9 low-index faces that aren't polar, each in its smallest cell, at chemical potentials midway between those of the film's equilibria with its two neighbouring solids. In rev-vdW-DF2's tests of this slab with Cl, CO and an adatom, a finer k-mesh than the energies' moved an energy of adsorption by up to 0.02 eV (1.6%), a wider cell (where the site was the same) by 0.01 eV (1.2%), and more held layers by 0.09 eV (7.5%), where the percentages are of those energies' mean size.", "method": "Plane-wave PAW DFT in our DFT code. rev-vdW-DF2 made the structures and vibrations, from starts that learned potentials proposed, and r²SCAN+rVV10, optB88-vdW and RPBE are single points on those structures. optB88-vdW is close kin to rev-vdW-DF2, so their agreement shows little. RPBE has no dispersion, so it binds large fragments too weakly, to the slab and to each other. A star marks what is adsorbed. Energies are electronic, with no zero-point energy unless they say so. PET-MAD ran with D3 dispersion. The slab is Co36Si72, with its lowest 54 atoms held, in a cell of 1.12 nm² by 27.5 Å, with a dipole correction. Its k-mesh is 2×2 shifted for structures and 3×3 shifted for energies, which are extrapolated from a Gaussian smearing of 0.2 eV. Each energy had a search for lower electronic states. rev-vdW-DF2's also tested for a magnet, and the other methods have spin only where it found one. In a bond or a structure the slab's atoms are marked (s) and the layer's (l), and z is from the slab's highest atom under the layer alone. Atoms count as bonded within 1.22 times the sum of their covalent radii plus 0.1 Å, and hollows of different stacking aren't told apart. Wavenumbers are with the slab held still, so by the reduced mass the stretch of a bond to one of its atoms is too low, by up to about half where that atom is much the lighter. The layer is held still too, so the stretch of a heavy atom's bond to one of its light atoms can be several times too low. The layer's copies are spectators, and whatever the equation names is added to them. Every structure has that same count, which stay whole on the slab but are arranged anew, and its energy is taken against the layer alone, as its own search arranged it, which needn't be the lowest way. What is added can squeeze the spectators into the rest of a small cell, which can cost more than on a wide face at this coverage. Only a metal atom that is added, bare or in a complex, may bond to spectators, and not if one of its ligands is their like. Any other bond to one counts as another species, and so as another step. Whether such a layer would form, or last at a process's temperature, isn't tested here.", "the_layer_alone_in_rev-vdW-DF2": {"copies_by_their_bonds": {"I to 1 Co and 1 Si": 8}}, "known_errors": ["Against 9 binding energies of H, O and small molecules on Ru, Rh and Ir, derived from measurements, the mean absolute error was 0.33 eV (29% of the mean size) in rev-vdW-DF2, 0.49 (43%) in r²SCAN+rVV10, 0.33 (29%) in optB88-vdW and 0.29 (25%) in RPBE. In rev-vdW-DF2, all of them were too strong. RPBE's error is mostly that of NH₃ and two alkanes, which it binds too weakly or not at all. In rev-vdW-DF2, 7 differences between them of over 0.2 eV (0.61 on average) were 25% off, and 100% had the right sign. So rev-vdW-DF2 missed our pass mark (0.2 eV and 25%, with differences under 50% off and 85% right in sign). Trends between faces are barely tested. No measured case had a halogen, a precursor or a large ligand, or was on Mo or a compound.", "That check is of clean faces. Among spectators only two values were checked, water's binding among O on Ru and CO's barrier to burning among O on Rh (with 0.44 of a layer, against the measured 0.5), and the mean absolute error was 0.18 eV (20% of the mean size) in rev-vdW-DF2, 0.33 (37%) in r²SCAN+rVV10, 0.18 (21%) in optB88-vdW and 0.27 (30%) in RPBE. These are too few for a pass.", "A lower arrangement may exist. A fragment that is no step's reactant has seldom had such a start.", "Of 161 random states and tops on covered faces, a search twice as long from another seed found one lower by over 0.1 eV for 29 (18%), by 1.12 eV at most, and only a higher one for 25. It found one for 1 of the 2 that had none.", "In 14 random cases with no spin in the narrower cells, VASP's r²SCAN+rVV10 gave the saddles' heights over their two ends within 0.008 eV of this program's on average (1.0% of their mean size), and 0.04 eV at worst."], "search": "The learned potential PET-MAD relaxed 65 starts, and then 32 changes to the lowest. Some were set aside, as a spectator rose out of contact with the slab (8 starts). Another learned potential relaxed the lowest again. DFT relaxed 5 of the proposed structures.", "reaction": "0.5 H2(g) → H*", "its_energy_eV": {"covered": {"rev-vdW-DF2": -0.16, "r²SCAN+rVV10": -0.17, "optB88-vdW": -0.2, "RPBE": -0.14, "range": "0.06 eV, 36% of their mean size (0.04 eV without RPBE)", "signs": "agree"}, "clean": {"rev-vdW-DF2": -0.35, "r²SCAN+rVV10": -0.5, "optB88-vdW": -0.31, "RPBE": -0.27}}, "rise_from_the_clean_face_eV": {"rev-vdW-DF2": 0.19, "r²SCAN+rVV10": 0.33, "optB88-vdW": 0.11, "RPBE": 0.13, "range": "0.22 eV, 116% of their mean size (0.22 eV without RPBE)", "signs": "agree"}, "in_rev-vdW-DF2": {"bonded": "H to 1 Co and 1 Si", "bonded_on_the_clean_face": "H to 1 Co and 1 Si", "bonds_to_the_slab_Å": {"H1–Co(s)": [1.64], "H1–Si(s)": [1.7]}, "bader_charge_e": -0.42, "work_function_eV": {"the_layer_alone": 4.23, "with_it": 4.45}, "wavenumbers_cm-1": "527 884 1503", "to_the_nearest_spectators_Å": ["H1–I(l) 3.66", "H1–I(l) 3.81", "H1–I(l) 3.86"], "structure_Å": "H1 0.00 0.00 0.95; Co(s) -0.68 0.38 -0.48; Si(s) 1.17 -0.71 -0.05; I(l) -1.53 2.79 2.75; I(l) 3.63 -0.02 2.09; I(l) -1.89 -3.16 2.11"}, "run_times": ["a search for a fragment's layers with the learned potential PET-MAD (119 atoms): 2,226 s on 16 vCPUs (AMD EPYC).", "anneals by molecular dynamics, and relaxations with a learned potential, and not DFT (116 atoms): 108 s on one shared H100.", "relaxations with a learned potential, and not DFT, 2 runs (116 to 117 atoms): 2 s each on one shared H100.", "rev-vdW-DF2 relaxation of a slab in our DFT code, 9 runs (116 to 117 atoms): 85 to 136 s each on 16 vCPUs (AMD EPYC, Intel Xeon).", "rev-vdW-DF2 single point on a slab in our DFT code, with a search for lower electronic states, 4 runs (116 to 117 atoms): 32 to 469 s each on 16 vCPUs (AMD EPYC).", "a search for a fragment's poses with the learned potential PET-MAD (109 atoms): 80 s on 16 vCPUs (Intel Xeon).", "a search for a fragment's poses among spectators with the learned potential PET-MAD (117 atoms): 690 s on 16 vCPUs (Intel Xeon).", "r²SCAN+rVV10 single point on a slab in our DFT code, with a search for lower electronic states, 2 runs (116 to 117 atoms): 167 to 258 s each on 16 vCPUs (AMD EPYC).", "optB88-vdW single point on a slab in our DFT code, with a search for lower electronic states, 2 runs (116 to 117 atoms): 85 to 93 s each on 16 vCPUs (AMD EPYC, Intel Xeon).", "RPBE single point on a slab in our DFT code, with a search for lower electronic states, 2 runs (116 to 117 atoms): 61 to 72 s each on 16 vCPUs (AMD EPYC, Intel Xeon).", "rev-vdW-DF2 force constants of an adsorbate by finite differences in our DFT code (117 atoms): 123 s on 16 vCPUs (Intel Xeon)."]}